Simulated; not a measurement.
{"formula": "Sr7SnP6", "space_group": "Ibam", "property": "Bader charges", "method": {"name": "r²SCAN+rVV10, with Bader's analysis of the density", "program": "our DFT code", "known_error": "In our tests on over 100 crystals, our DFT code's and VASP's mean charges of an element differed by 0.01 e in the median, and by about 0.3 e at most, in perchlorates, where our DFT code's match a calculation with all the electrons."}, "notes": ["Sites are numbered by element in the order of the structure's list, and are given only where an element's atoms differ by 0.05 e or more.", "A Bader charge is not an oxidation state: in a salt it's usually smaller, and in an alloy it also counts how the atoms share the space.", "Our own script averages the atoms' charges, and gives any maximum of the density on a bond between two like atoms of a non-metal or metalloid to those atoms.", "The values leave out spin–orbit coupling.", "The remaining notes are on the crystal's structure and ground state.", "The gap in r²SCAN+rVV10 is typically 20 to 30% too narrow, by our tests."], "structure": {"cell": {"a": 7.906, "b": 14.343, "c": 15.444}, "sites": [["Sr", "4a", 0, 0, 0.25], ["Sr", "8j", 0.2165, 0.0486, 0], ["Sr", "16k", 0.1222, 0.2848, 0.1301], ["Sn", "4b", 0.5, 0, 0.25], ["P", "8j", 0.1104, 0.8442, 0], ["P", "16k", 0.2008, 0.3868, 0.3191]], "relaxed_in": "r²SCAN+rVV10", "starting_structure": "a calculated one from the Alexandria database"}, "values": {"mean_charges_e": {"Sr": 1.42, "Sn": 0.9, "P": -1.81}, "charges_of_unlike_sites_e": {"Sr1": 1.47, "Sr2": 1.4, "Sr3": 1.43, "P1": -2.06, "P2": -1.69}, "mean_basin_volumes_Å3": {"Sr": 22.3, "Sn": 22.8, "P": 43.2}}, "ground_state": {"method": "r²SCAN+rVV10", "program": "our DFT code", "energy_above_hull_meV_per_atom": 89, "magnetic_order": "none"}, "run_times": {"this_property": ["Our DFT code, r²SCAN+rVV10 single point with Bader charges (28 atoms, 45 k-points): 25 s on 16 vCPUs (AMD EPYC)."]}}